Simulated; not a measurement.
{"formula": "MgZr5Zn3", "space_group": "P6_3/mcm", "property": "magnetic ground state among collinear orders", "method": {"name": "r²SCAN", "program": "dft", "known_error": "On metals with no moment on V to Ni or in an f shell in our tests, it told rightly whether a magnet has a net moment or is an antiferromagnet in 4 of 7, gave moments to 7 of 18 that have no magnetic order, and made weak magnets' moments several times too large. Its competing phases and elements may have used any of our builds. Put on one zero, their energies agreed within 0.13 meV per atom in nine of ten, but about one magnetic run in fifty ended in another state."}, "notes": ["The moments are spins alone, and a site's is that within a sphere whose radius is about 0.4 of its atom's shortest bond.", "A label such as Zr1 counts that element's sites, in the structure's order.", "r²SCAN can give a metal moments that are too large, or that the real one lacks, and can choose the wrong order."], "caution": "Some of these results are doubtful; see the notes after them.", "values": {"magnetic_order": "antiferromagnetic", "kind_of_order_is_decided_in_this_method": true, "net_moment_μB_per_formula_unit": 0.0, "site_moments_μB": {"Zr1": [0.57, -0.57]}, "list_of_orders": [{"order": "the ground state's order (spins opposed in all of the Zr1–Zr1 pairs at 2.95 Å, none at 4.81 Å and all at 5.65 Å)", "energy_meV_per_magnetic_atom": -42}, {"order": "spins opposed in all of the Zr1–Zr1 pairs at 2.95 Å, all at 4.81 Å and none at 5.65 Å", "energy_meV_per_magnetic_atom": -25}, {"order": "spins opposed in half of the Zr1–Zr1 pairs at 2.95 Å, half at 4.81 Å and half at 5.65 Å", "energy_meV_per_magnetic_atom": -9.0}, {"order": "spins opposed in all of the Zr1–Zr1 pairs at 2.95 Å (0.5 μB on only 1/5 of the Zr)", "energy_meV_per_magnetic_atom": -5.9}, {"order": "parallel spins (0.2 to 0.5 μB on Zr)", "energy_meV_per_magnetic_atom": 0}]}, "structure": {"cell": {"a": 8.339, "c": 5.903}, "sites": [["Mg", "2b", 0, 0, 0], ["Zr", "4d", "1/3", "2/3", 0], ["Zr", "6g", 0.3297, 0, 0.25], ["Zn", "6g", 0.6613, 0, 0.25]], "relaxed_in": "r²SCAN", "starting_structure": "a calculated one from the Alexandria database"}, "ground_state": {"method": "r²SCAN", "program": "dft", "energy_above_hull_meV_per_atom": 25}, "notes_on_the_results": {"notes": ["By their coarse meshes of k-points, the list's energies can be several meV off.", "Spins are opposed in all of the Zr1–Zr1 pairs at 2.95 Å. The spins form alternating (001) layers, 3.0 Å apart.", "This is the lowest state found from 51 collinear starts. The list's distances and energies, per magnetic atom, are from rougher runs with fewer k-points, on the structure relaxed from parallel spins. With the two compared states relaxed and with the full k-points, this state lies 42 meV per magnetic atom below parallel spins. The list leaves out the state without moments, which lies at +12.6. The atoms that count as magnetic here are 2/5 of the Zr."]}}